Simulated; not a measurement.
{"formula": "Cs3Hg2MnCl9", "space_group": "R-3m", "property": "relaxed structure and formation energy", "method": {"name": "r²SCAN+U+rVV10 (U = 1.7 eV on Mn)", "program": "dft", "known_error": "On oxides and halides with a U in our tests, it missed measured formation enthalpies by 0.03 eV per atom and volumes by 2% on average. Its competing phases and elements may have used any of our builds. Put on one zero, their energies agreed within 0.13 meV per atom in nine of ten, but about one magnetic run in fifty ended in another state."}, "notes": ["A learned potential took the relaxation's first steps, and DFT finished it. No distortion of lower symmetry was looked for, except any that an order of spins or orbitals brings, so the crystal may be unstable against one.", "The values with spin–orbit coupling rest on a further run, with no atom moved and the spins started along c. All the others leave it out.", "The hull is built from a list of measured and predicted phases of these elements, in the same method. Most of those were relaxed by a learned potential and then loosely by DFT, which in a few left the potential's cell as it was.", "The energies of the metals with a U, and of O₂, F₂ and Cl₂, each have a shift that is fitted to measured formation enthalpies.", "A label such as Cs1 counts that element's sites, in the structure's order.", "The formation energy is relative to bcc Cs, solid Hg, Mn's fitted energy and Cl₂'s fitted energy.", "Our list of phases has no other structure of this formula, so none was compared.", "Its gap is called direct or indirect in the zone of the magnetic cell, which is twice as large as the crystal's primitive cell and folds its bands.", "In our tests on five chlorides and bromides, the gap in r²SCAN with a U was up to 1.5 eV too narrow.", "r²SCAN+U+rVV10 can choose the wrong magnetic order, or give one to a crystal that really has none."], "caution": "Some of these results are doubtful; see the notes after them.", "structure": {"cell": {"a": 7.347, "c": 28.275}, "sites": [["Cs", "3a", 0, 0, 0], ["Cs", "6c", 0, 0, 0.2212], ["Hg", "6c", 0, 0, 0.3873], ["Mn", "3b", 0, 0, 0.5], ["Cl", "9e", 0.5, 0, 0], ["Cl", "18h", 0.1631, 0.8369, 0.5529]], "relaxed_in": "r²SCAN+U+rVV10 (U = 1.7 eV on Mn)", "before_relaxation": {"source": "a calculated one, made by putting other elements into a structure from the Materials Project or the Crystallography Open Database and relaxing it with the learned potential PET-OMat", "space_group": "R-3m", "cell": {"a": 7.618, "c": 28.836}, "sites": [["Cs", "3a", 0, 0, 0], ["Cs", "6c", 0, 0, 0.2212], ["Hg", "6c", 0, 0, 0.3862], ["Mn", "3b", 0, 0, 0.5], ["Cl", "9e", 0.5, 0, 0], ["Cl", "18h", 0.1567, 0.8433, 0.5526]]}}, "values": {"formation_energy_eV_per_atom": -1.605, "energy_above_hull_meV_per_atom": 13, "band_gap_eV": 1.47, "gap_is_direct": false, "least_direct_gap_eV": 1.54, "density_g_per_cm3": 4.42, "volume_Å3_per_atom": 29.37, "magnetic_order": "antiferromagnetic", "kind_of_order_is_decided_in_this_method": false, "net_moment_μB_per_formula_unit": 0.0, "formation_energy_with_spin_orbit_eV_per_atom": -1.601, "band_gap_with_spin_orbit_eV": 1.46, "dimensions_of_bonding": 3, "is_polar": false, "nearest_neighbours_Å": {"Mn–Cl": 2.56, "Hg–Cl": 2.61, "Cs–Cl": 3.67}, "neighbours": {"Cs1": "12 Cl (6 at 3.67 and 6 at 3.88 Å) [CsCl₁₂ cuboctahedron]", "Cs2": "12 Cl (6 at 3.67, 3 at 3.73 and 3 at 3.81 Å) [CsCl₁₂ anticuboctahedron]", "Hg": "6 Cl (3 at 2.61 and 3 at 2.68 Å) [HgCl₆ octahedron, angles 84 to 93°]", "Mn": "6 Cl at 2.56 Å [MnCl₆ octahedron]", "Cl1": "2 Hg at 2.61 Å (180° apart) and 4 Cs (2 at 3.67 and 2 at 3.81 Å)", "Cl2": "1 Mn at 2.56 Å, 1 Hg at 2.68 Å (Mn–Cl–Hg 75°) and 4 Cs (2 at 3.67, 1 at 3.73 and 1 at 3.88 Å)"}, "shortest_distances_of_other_pairs_Å": {"Hg–Mn": 3.19}, "lowest_mixture_of_other_formulas": [{"formula": "CsHgCl3", "space_group": "P3_2", "share_of_atoms": 0.667, "formation_energy_eV_per_atom": -1.435, "structure_is_from": "the Materials Project"}, {"formula": "CsMnCl3", "space_group": "R-3m", "share_of_atoms": 0.333, "formation_energy_eV_per_atom": -1.982, "structure_is_from": "the Materials Project"}], "energy_above_that_mixture_meV_per_atom": 13}, "notes_on_the_results": {"notes": ["Through its 6 Cl, Hg shares a face with 1 Mn, and corners with 3 Hg (Hg–Cl–Hg 180°). Through its 6 Cl, Mn shares faces with 2 Hg. That count leaves out Cs.", "The magnetic order is undecided, since the lowest states are too close to rank with confidence. The spins lie 7.3 Å or more apart and hardly couple, so they would be paramagnetic at all but the lowest temperatures.", "Occupations of the d shells' natural orbitals, out of 1 for each spin, with U = 1.7 eV on Mn: Mn, majority 1.00 × 5 and minority 0.10 × 2, 0.03, 0.02 × 2."]}, "run_times": {"relaxation_and_ground_state": ["r²SCAN+U+rVV10 single point, 4 runs (15 atoms, spin-polarised): from 17 s (25 k-points, light settings) to 25 s (25 k-points) on 4 vCPUs (Intel Xeon), summing to 83 s.", "r²SCAN+U+rVV10 single point, 6 runs (spin-polarised): from 9 s (30 atoms, 18 k-points, light settings) to 62 s (30 atoms, 64 k-points) on 16 vCPUs, summing to 2.2 min.", "r²SCAN+U+rVV10 relaxation (15 atoms, 25 k-points, spin-polarised, 7 steps): 17 s on 16 vCPUs (Intel Xeon).", "r²SCAN+U+rVV10 single point with band energies, 3 runs (30 atoms, spin-polarised): from 39 s (9 k-points, bands at 11 k-points) to 97 s (64 k-points, bands at 50 k-points) on 16 vCPUs (Intel Xeon), summing to 3.8 min.", "r²SCAN+U+rVV10+SOC single point with band energies (30 atoms, 9 k-points, bands at 11 k-points): 91 s on 16 vCPUs (Intel Xeon).", "Together these used 2.2 vCPU-hours."]}}